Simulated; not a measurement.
{"material": "amorphous SiO₂/largely crystalline HfO₂ with an oxide layer of 50% Ta and 50% W, at 3.6×10¹⁴ cations/cm²", "family": "thinner and thicker dipole layers between amorphous silica and largely crystalline hafnia", "design": {"dopant": "W", "codopant": "Ta", "share": 50, "cations": 4}, "added_cations_1e14_per_cm2": {"Ta": 1.81, "W": 1.81}, "method": "Learned potentials made this structure. NEP89 quenched the two films, and PET-MAD relaxed them, and then, with every mass set to 25 u, melted the middle of the stack at 5000 K, held it at 3200 K for 4.5 ps, cooled it to 1400 K in 9 ps and then to 100 K, and relaxed it. r²SCAN at 500 eV (PAW, Γ point, dipole correction) then relaxed it for up to 12 steps, towards 0.12 eV/Å. Atoms tagged 0 stayed where the potentials put them, and those tagged 2 moved as one body. The undoped stacks' and crystalline oxides' values were calculated beforehand in the DFT code, with the same PAW files. A threshold shift is the vacuum step of a blank, which is the same stack with a layer of HfO₂, less this stack's. The blank's layer has as many cations as this one. What HSE06 adds to the blank is taken from a blank with eight. No cell was tested for whether bonds still join the silica to the hafnia.", "check_against_measurements": "At this dose the method failed its check. With La, Al and Y, mean shifts from the blank were 0.165 V off, where predicting no shift gives 0.166, though the three came out in the measured order. From the stack with no layer, which wasn't the check's zero, they were 0.05 V off. The measured values were interpolated or scaled from other doses, and the other elements and quantities are unchecked at this one. Measured with Ta alone, in other stacks: about +0.1 V from a cap of unknown dose (Sato et al., VLSI Symposium 2008). No measured shift was compared for W.", "limits": "There is no silicon channel, gate metal or fixed charge, and the layer was put at the interface by hand. The potentials have no explicit long-range electrostatics. PET-MAD's energies favour large dipoles more than r²SCAN's do, so it probably exaggerates differences between layers. The slab's free faces can set its gap. The melt's height is fixed by an assumed volume for each oxide, which the added thickness mostly repeats.", "note": "This is one small glass. Its step scatters from glass to glass by 0.6 to 1.2 V, depending on the layer, so only the mean of many is a prediction. A state's shares are as the DFT code divides it among the atoms, and another division would give other shares.", "zero_of_the_shifts": "The blank only adds HfO₂ to HfO₂, which should shift nothing, yet its vacuum step lies 0.21 ± 0.05 V from that of the stack with no layer, for an unknown cause. So the zero of these shifts is unsure by about that much, and those from the blank were mostly more negative than the measured ones. This layer's mean shift is negative from the blank and positive from the stack with no layer, so the calculation doesn't show which way it moves a threshold.", "threshold_shift_of_all_cells_V": {"mean": -0.165, "standard_error": 0.078, "cells": 126, "mean_from_the_stack_with_no_layer": 0.047}, "r2SCAN": {"vacuum_step_hafnia_less_silica_eV": -0.641, "slab_gap_eV": 3.394, "highest_filled_state_shares": {"O": 0.95, "Si": 0.0, "Hf": 0.05, "Ta": 0.0, "W": 0.0}, "lowest_empty_state_shares": {"O": 0.38, "Si": 0.01, "Hf": 0.01, "Ta": 0.09, "W": 0.5}, "threshold_shift_V": -0.687, "largest_force_left_eV_per_angstrom": 0.099, "dopants": {"Ta": {"effective_coordination_number": 4.69, "oxygen_bond_angstrom": 1.928, "share_of_its_oxygens_on_Si": 0.0, "share_of_its_oxygens_on_Hf": 0.82}, "W": {"effective_coordination_number": 4.22, "oxygen_bond_angstrom": 1.826, "share_of_its_oxygens_on_Si": 0.2, "share_of_its_oxygens_on_Hf": 0.5}}, "Si_O_Si_bridges": 47, "oxygens_on_one_Si": 2, "O_O_bonds": 0}, "structure_from_the_learned_potentials": {"cell_angstrom": [10.5, 10.5, 28.0], "elements": "O Si O O Si O O O Si O O O Si Si O O Si O O Si Si Si O O O O O O O Si Si O O Si O Si Si O Si O O O O O O O Si O O Si O Si O Si O Si O O O Si O O O Si O O Si Si O O O O O O Hf O O Hf O Hf O Hf O O Hf O O O O O O Hf O O Hf Hf O O Hf O Hf O O O O O O Hf Hf Hf O Hf O Hf Hf O Hf O O O O Hf O O O Hf Hf O O Hf O O O Hf O O Hf O O O Hf O O O O O Ta O O W O O O O O Ta W O O", "tags": "111010011110011110000000011011011100110100001000111110100110100100001011222122221211212122112121111122112111112221121122112212211222121112221221111111111111111", "positions_angstrom": [[0.686, 9.138, 11.715], [10.428, 10.43, 11.05], [5.973, 6.186, 8.914], [5.727, 4.44, 7.114], [3.936, 8.394, 11.308], [9.86, 3.636, 5.714], [4.069, 10.345, 7.453], [7.521, 7.922, 10.257], [0.767, 2.157, 12.71], [6.878, 3.898, 9.492], [5.374, 8.178, 11.989], [3.89, 1.062, 5.11], [5.192, 7.603, 5.898], [6.146, 1.222, 10.744], [0.882, 4.887, 9.786], [3.239, 5.734, 8.937], [1.655, 6.088, 9.019], [2.062, 2.992, 5.463], [9.553, 6.292, 5.872], [6.739, 4.906, 8.272], [4.602, 10.347, 5.908], [10.162, 10.208, 6.34], [0.714, 2.523, 7.65], [4.682, 3.587, 5.026], [3.867, 2.398, 7.369], [10.458, 0.008, 14.754], [2.239, 1.61, 12.27], [0.279, 1.008, 5.543], [9.045, 2.421, 9.121], [8.492, 8.683, 9.184], [3.622, 2.554, 5.749], [1.377, 7.486, 9.809], [4.843, 1.623, 11.657], [6.825, 8.698, 11.511], [6.201, 0.14, 6.075], [4.479, 6.776, 8.742], [1.229, 7.629, 11.42], [0.597, 1.0, 9.992], [4.22, 1.172, 8.395], [3.183, 1.281, 9.656], [7.399, 4.626, 5.138], [4.439, 8.884, 5.2], [8.222, 4.952, 7.585], [5.248, 6.187, 5.104], [5.679, 1.258, 9.164], [1.017, 6.368, 7.58], [5.783, 4.693, 5.522], [9.318, 7.638, 8.208], [6.216, 6.466, 13.615], [0.076, 4.849, 11.202], [3.449, 9.92, 11.436], [3.368, 1.019, 11.263], [10.158, 1.028, 12.256], [8.778, 4.847, 6.039], [6.632, 10.241, 11.123], [7.301, 9.563, 6.578], [8.658, 9.953, 5.799], [0.661, 3.641, 12.084], [2.752, 7.509, 11.997], [10.303, 7.266, 6.964], [7.411, 2.159, 11.155], [10.142, 0.188, 7.894], [4.367, 7.405, 7.269], [8.156, 3.239, 10.206], [7.586, 9.566, 8.18], [0.325, 8.695, 6.31], [10.347, 1.604, 8.662], [0.586, 2.57, 6.035], [9.027, 4.404, 10.926], [6.732, 8.081, 6.175], [9.26, 9.708, 10.198], [4.211, 7.995, 9.765], [8.819, 9.378, 20.959], [5.32, 6.655, 21.159], [1.82, 8.129, 22.544], [5.106, 10.433, 17.146], [3.562, 1.733, 22.968], [0.066, 0.292, 21.438], [5.313, 4.125, 20.962], [0.066, 5.541, 21.445], [5.032, 7.591, 18.159], [5.322, 8.128, 22.549], [2.473, 4.14, 14.59], [1.811, 2.531, 16.915], [7.068, 0.291, 21.446], [5.454, 5.146, 17.152], [7.065, 1.73, 22.973], [3.523, 2.514, 18.944], [0.07, 9.424, 22.912], [1.818, 6.654, 21.157], [7.405, 8.392, 18.455], [9.0, 3.792, 18.658], [1.816, 1.405, 21.152], [3.743, 1.165, 15.255], [8.814, 2.877, 22.549], [1.658, 9.27, 18.879], [2.076, 7.408, 18.296], [1.938, 4.969, 17.223], [5.47, 2.029, 15.225], [7.226, 2.915, 18.724], [1.814, 2.877, 22.546], [7.073, 9.424, 22.922], [0.314, 6.341, 11.863], [9.164, 0.078, 16.978], [3.569, 6.985, 22.968], [7.347, 1.426, 14.916], [3.48, 10.237, 19.155], [5.404, 3.675, 18.785], [9.184, 1.477, 15.523], [3.592, 6.318, 17.598], [0.066, 1.73, 22.969], [3.567, 5.542, 21.443], [8.818, 6.655, 21.158], [3.442, 1.116, 17.259], [1.812, 3.663, 18.916], [8.816, 1.408, 21.156], [0.28, 6.372, 17.389], [1.693, 10.149, 17.053], [3.572, 9.427, 22.92], [0.071, 6.982, 22.973], [0.102, 2.744, 19.143], [8.793, 9.821, 18.812], [5.325, 9.375, 20.963], [5.318, 1.404, 21.159], [6.829, 5.34, 19.387], [8.82, 8.128, 22.546], [7.067, 5.54, 21.447], [0.256, 5.33, 19.223], [0.946, 7.656, 15.812], [3.567, 0.291, 21.442], [7.057, 4.173, 22.923], [1.824, 9.376, 20.959], [5.064, 2.556, 17.042], [5.314, 2.879, 22.548], [7.054, 0.198, 19.352], [0.119, 10.484, 19.403], [5.498, 9.474, 18.753], [8.808, 4.127, 20.965], [7.071, 6.981, 22.974], [1.814, 4.126, 20.963], [7.003, 6.555, 17.885], [0.059, 4.173, 22.919], [3.562, 4.176, 22.92], [3.854, 6.447, 15.536], [3.653, 5.149, 19.248], [0.1, 5.17, 15.655], [0.116, 9.265, 16.096], [9.461, 3.003, 16.719], [6.969, 6.644, 15.832], [1.185, 3.747, 15.621], [7.799, 8.519, 12.808], [8.892, 8.315, 15.352], [5.38, 3.862, 14.475], [0.363, 2.491, 14.317], [8.827, 5.699, 17.632], [5.416, 5.608, 15.084], [7.916, 7.288, 14.216], [10.202, 8.365, 17.997], [8.948, 6.044, 13.738]]}, "structure_after_r2SCAN": {"cell_angstrom": [10.5, 10.5, 28.0], "elements": "O Si O O Si O O O Si O O O Si Si O O Si O O Si Si Si O O O O O O O Si Si O O Si O Si Si O Si O O O O O O O Si O O Si O Si O Si O Si O O O Si O O O Si O O Si Si O O O O O O Hf O O Hf O Hf O Hf O O Hf O O O O O O Hf O O Hf Hf O O Hf O Hf O O O O O O Hf Hf Hf O Hf O Hf Hf O Hf O O O O Hf O O O Hf Hf O O Hf O O O Hf O O Hf O O O Hf O O O O O Ta O O W O O O O O Ta W O O", "tags": "111010011110011110000000011011011100110100001000111110100110100100001011222122221211212122112121111122112111112221121122112212211222121112221221111111111111111", "positions_angstrom": [[0.741, 9.083, 11.649], [10.458, 10.368, 11.016], [5.98, 6.189, 8.897], [5.727, 4.44, 7.114], [4.004, 8.33, 11.347], [9.86, 3.636, 5.714], [4.069, 10.345, 7.453], [7.534, 7.884, 10.255], [0.821, 2.032, 12.667], [6.886, 3.896, 9.493], [5.432, 8.07, 12.038], [3.89, 1.062, 5.11], [5.192, 7.603, 5.898], [6.197, 1.129, 10.737], [0.921, 4.822, 9.786], [3.258, 5.708, 8.907], [1.669, 6.037, 9.006], [2.062, 2.992, 5.463], [9.553, 6.292, 5.872], [6.739, 4.906, 8.272], [4.602, 10.347, 5.908], [10.162, 10.208, 6.34], [0.714, 2.523, 7.65], [4.682, 3.587, 5.026], [3.867, 2.398, 7.369], [10.917, -0.487, 14.754], [2.289, 1.526, 12.218], [0.279, 1.008, 5.543], [9.033, 2.413, 9.079], [8.48, 8.663, 9.182], [3.622, 2.554, 5.749], [1.426, 7.432, 9.797], [4.902, 1.557, 11.644], [6.891, 8.598, 11.577], [6.201, 0.14, 6.075], [4.479, 6.776, 8.742], [1.289, 7.57, 11.402], [0.593, 0.995, 9.987], [4.22, 1.172, 8.395], [3.2, 1.236, 9.657], [7.399, 4.626, 5.138], [4.439, 8.884, 5.2], [8.222, 4.952, 7.585], [5.248, 6.187, 5.104], [5.694, 1.189, 9.162], [1.017, 6.368, 7.58], [5.783, 4.693, 5.522], [9.318, 7.638, 8.208], [6.391, 6.207, 13.644], [0.12, 4.773, 11.215], [3.541, 9.86, 11.446], [3.436, 0.95, 11.25], [10.186, 0.915, 12.254], [8.778, 4.847, 6.039], [6.687, 10.163, 11.209], [7.301, 9.563, 6.578], [8.658, 9.953, 5.799], [0.662, 3.542, 12.114], [2.799, 7.455, 12.004], [10.303, 7.266, 6.964], [7.446, 2.097, 11.115], [10.142, 0.188, 7.894], [4.367, 7.405, 7.269], [8.162, 3.215, 10.19], [7.586, 9.566, 8.18], [0.325, 8.695, 6.31], [10.347, 1.604, 8.662], [0.586, 2.57, 6.035], [9.067, 4.352, 10.91], [6.732, 8.081, 6.175], [9.271, 9.676, 10.181], [4.251, 7.97, 9.79], [9.298, 8.622, 20.948], [5.799, 5.9, 21.148], [2.3, 7.374, 22.533], [5.54, 9.741, 17.137], [4.041, 0.978, 22.957], [0.546, -0.463, 21.427], [5.792, 3.37, 20.951], [0.546, 4.786, 21.434], [5.471, 6.915, 18.202], [5.801, 7.373, 22.538], [2.875, 3.499, 14.546], [2.246, 1.896, 16.841], [7.547, -0.464, 21.434], [5.9, 4.528, 17.109], [7.545, 0.975, 22.962], [3.998, 1.827, 18.852], [0.549, 8.669, 22.9], [2.297, 5.899, 21.145], [7.864, 7.728, 18.398], [9.471, 3.157, 18.664], [2.296, 0.65, 21.141], [4.244, 0.56, 15.171], [9.293, 2.122, 22.538], [2.148, 8.632, 18.861], [2.502, 6.755, 18.293], [2.365, 4.319, 17.222], [5.904, 1.543, 15.096], [7.697, 2.242, 18.687], [2.293, 2.121, 22.534], [7.552, 8.669, 22.91], [0.392, 6.272, 11.842], [9.623, -0.483, 16.994], [4.048, 6.229, 22.957], [7.778, 0.918, 14.904], [3.955, 9.551, 19.173], [5.882, 2.995, 18.74], [9.607, 0.932, 15.533], [4.033, 5.652, 17.65], [0.545, 0.974, 22.958], [4.047, 4.786, 21.432], [9.298, 5.9, 21.146], [3.934, 0.463, 17.154], [2.261, 2.964, 18.895], [9.296, 0.652, 21.145], [0.714, 5.777, 17.369], [2.174, 9.526, 17.025], [4.051, 8.672, 22.909], [0.55, 6.227, 22.962], [0.555, 2.056, 19.116], [9.255, 9.152, 18.792], [5.804, 8.62, 20.952], [5.797, 0.648, 21.148], [7.301, 4.645, 19.356], [9.3, 7.373, 22.535], [7.546, 4.785, 21.436], [0.705, 4.627, 19.206], [1.298, 7.095, 15.766], [4.046, -0.464, 21.431], [7.536, 3.418, 22.912], [2.303, 8.621, 20.948], [5.559, 1.938, 16.946], [5.793, 2.124, 22.537], [7.516, -0.497, 19.345], [0.594, 9.785, 19.394], [5.959, 8.796, 18.746], [9.287, 3.372, 20.954], [7.551, 6.226, 22.963], [2.293, 3.37, 20.951], [7.447, 5.887, 17.857], [0.539, 3.418, 22.908], [4.042, 3.421, 22.909], [4.19, 5.842, 15.605], [4.117, 4.435, 19.247], [0.547, 4.638, 15.636], [0.555, 8.733, 16.078], [9.94, 2.45, 16.72], [7.387, 6.105, 15.792], [1.604, 3.184, 15.632], [7.887, 8.295, 12.834], [9.233, 7.907, 15.264], [5.844, 3.404, 14.397], [0.582, 2.12, 14.3], [9.283, 5.098, 17.634], [5.784, 5.129, 15.065], [8.15, 6.962, 14.169], [10.639, 7.748, 17.943], [9.126, 5.728, 13.558]]}, "run_times": ["melt and quench of 2 cells with the learned potential PET-MAD, 64 runs (159 atoms): 2,509 to 5,052 s each on 4 vCPUs (AMD EPYC, Intel Xeon).", "r²SCAN relaxation, 128 runs (159 atoms): 104 to 680 s each on 16 vCPUs (AMD EPYC, Intel Xeon).", "HSE06 single point, 4 runs (159 atoms): 399 to 726 s each on 16 vCPUs (AMD EPYC)."]}